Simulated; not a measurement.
{"formula": "V3Rh2Ir3", "space_group": "Immm", "property": "optical response and colour of a metal", "method": {"name": "r²SCAN", "program": "dft", "known_error": "In our tests on 21 metals, its reflectance near 633 nm missed the measured one by 4 percentage points in the median, but by 19 to 28 in copper, TiN and AuAl₂, and in an earlier test by 38 in VN."}, "notes": ["The spectrum is that of independent particles, without local fields or spin–orbit coupling. The free electrons' damping isn't calculated, but taken as 0.1 eV. The transitions between bands are smeared by 0.1 eV, and their lifetimes, which would smooth peaks and dips, are left out.", "A reflectance is a flat surface's at normal incidence, and the colour is that of its mirror reflection in daylight. They and ε are means over polarisations. The film is free-standing and has that mean ε, and the sunlight is AM1.5G. The sphere is far smaller than the wavelength, and a value for a range is a mean over photon energy.", "These are the figures of the magnetic order that is given, and can change much with that order. The plasma energy and colour can be far off if the moments are false.", "The lowest plasmon is taken as the first energy at which ε₁ rises through zero with an ε₂ under 2, or under 5 if that zero is sharp.", "The remaining notes are on the crystal's structure and ground state.", "r²SCAN can give a metal moments that are too large, or that the real one lacks, and can choose the wrong order."], "caution": "The crystal's structure or ground state is in some doubt; see the notes after the results.", "structure": {"cell": {"a": 3.669, "b": 3.853, "c": 15.486}, "sites": [["V", "2a", 0, 0, 0], ["V", "4j", 0.5, 0, 0.3706], ["Rh", "4i", 0, 0, 0.2527], ["Ir", "2c", 0.5, 0.5, 0], ["Ir", "4j", 0.5, 0, 0.1238]], "relaxed_in": "r²SCAN", "starting_structure": "a calculated one from the Alexandria database"}, "values": {"unscreened_plasma_energy_of_free_electrons_eV": 4.77, "least_unscreened_plasma_energy_over_polarisations_eV": 4.18, "polarisation_of_plasmon_and_onset": "along b", "lowest_plasmon_eV": null, "interband_onset_eV": null, "reflectance_percent": {"450 nm": 68, "550 nm": 68, "633 nm": 67, "650 nm": 66}, "permittivity_at_633_nm": {"ε1": 0.47, "ε2": 49}, "interband_ε2": {"0.5 eV": 104, "0.75 eV": 67, "1 eV": 54, "1.25 eV": 47, "1.5 eV": 52, "2 eV": 49, "3 eV": 29, "5 eV": 8.1}, "colour_CIELAB": {"L*": 86, "a*": 0, "b*": -1, "C*": 1}, "sunlight_absorbed_by_an_opaque_piece_percent": 32, "daylight_through_a_10_nm_film_percent": 8, "width_of_hyperbolic_range_eV": 0.0, "absorption_of_a_small_sphere_in_water_um2_per_um3": {"400 to 700 nm": 6.6, "700 to 1350 nm": 2.7}, "mean_interband_ε2_from_800_to_2500_nm": 60}, "ground_state": {"method": "r²SCAN", "program": "dft", "energy_above_hull_meV_per_atom": 58, "magnetic_order": "ferromagnetic", "kind_of_order_is_decided_in_this_method": false}, "notes_on_the_results": {"notes": ["The free electrons' plasma energy is 4.77 eV (4.8 along a, 5.3 along b and 4.2 along c). The plasmon is given for light polarised along b, where the crystal conducts best. That polarisation's ε₁ first rises through zero at 1.14 eV, but with an ε₂ of 51 that is too damped to count as a plasmon. That polarisation has no plasmon up to 24 eV.", "For light polarised along b, the ε₂ of the transitions between bands is already over 1 at 0.3 eV, the lowest energy that is looked at, so no onset is given.", "At 633 nm, by axis, ε is 3.4 + 50i along a, 3.0 + 42i along b and −5.0 + 56i along c. Depending on the polarisation, it reflects 66% along a, 64% along b and 70% along c, a contrast of 6 points.", "The absorption of a small sphere of it in water has no strong, clear peak between 0.5 and 5 eV, but rises to 51 μm² per μm³ by 5 eV. The sphere's plasmon needs ε₁ near −3.5 and a small ε₂.", "From 1.82 eV to 2.16 eV, ε₁ is negative for one polarisation and positive for another, and that is the widest of several such stretches. But to count as hyperbolic it has to be larger in size than ε₂ in both, and no such range is 0.05 eV wide. Within that stretch it comes nearest at 1.94 eV, where ε is 4.2 + 50i along a, 3.0 + 42i along b and −4.4 + 57i along c.", "The remaining notes are on the crystal's structure and ground state.", "The magnetic order is undecided, since the lowest states are too close to rank with confidence."]}, "run_times": {"this_property": ["r²SCAN single point with independent-particle optics (8 atoms, 800 k-points, 400-point k-mesh for the optics, 140 bands, k·p interpolation between the k-points, spin-polarised): 83 s on 16 vCPUs (AMD EPYC)."]}}